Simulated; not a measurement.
{"formula": "ZnMnTi(PO4)3", "space_group": "Cc", "property": "magnetic ground state among collinear orders", "method": {"name": "r²SCAN+U (U = 1.7 eV on Mn and 1.4 eV on Ti)", "program": "dft", "known_error": "On oxides and halides with a U in our tests, it told rightly whether a magnet has a net moment or is an antiferromagnet in 158 of 184, missed measured ordered moments by 0.3 μB on average, and gave an order to 10 of 11 that really have none. Its competing phases and elements may have used any of our builds. Put on one zero, their energies agreed within 0.13 meV per atom in nine of ten, but about one magnetic run in fifty ended in another state."}, "notes": ["The moments are spins alone, and a site's is that within a sphere whose radius is about 0.4 of its atom's shortest bond.", "A label such as O2 counts that element's sites, in the structure's order.", "In our tests on oxides, the gap in r²SCAN with a U missed measured ones by 0.5 eV on average, and was about as often too wide as too narrow.", "With a U, an order of the d orbitals can distort a crystal far more than it really does."], "caution": "Some of these results are doubtful; see the notes after them.", "structure": {"cell": {"a": 14.432, "b": 8.515, "c": 8.566, "beta": 124.59}, "sites": [["Zn", "4a", 0, 0.246, 0], ["Mn", "4a", 0.1405, 0.2543, 0.8564], ["Ti", "4a", 0.353, 0.2483, 0.6438], ["P", "4a", 0.0976, 0.3998, 0.4505], ["P", "4a", 0.2447, 0.041, 0.2562], ["P", "4a", 0.3948, 0.3976, 0.0425], ["O", "4a", 0.0118, 0.325, 0.2536], ["O", "4a", 0.0811, 0.3507, 0.5998], ["O", "4a", 0.0814, 0.4192, 0.9315], ["O", "4a", 0.1517, 0.1439, 0.1003], ["O", "4a", 0.1947, 0.0631, 0.8332], ["O", "4a", 0.2135, 0.3492, 0.4978], ["O", "4a", 0.2827, 0.3543, 0.0057], ["O", "4a", 0.303, 0.0622, 0.6868], ["O", "4a", 0.3399, 0.146, 0.4148], ["O", "4a", 0.4021, 0.3436, 0.8778], ["O", "4a", 0.4128, 0.4218, 0.5545], ["O", "4a", 0.4846, 0.326, 0.2368]], "relaxed_in": "r²SCAN+U (U = 1.7 eV on Mn and 1.4 eV on Ti)", "starting_structure": "a calculated one from the Materials Project"}, "values": {"magnetic_order": "ferromagnetic", "kind_of_order_is_decided_in_this_method": true, "net_moment_μB_per_formula_unit": 4.0, "magnetisation_T": 0.22, "site_moments_μB": {"Mn": 3.29, "O2": 0.04}, "list_of_orders": [{"order": "parallel spins", "energy_meV_per_magnetic_atom": 0}, {"order": "spins opposed in half of the Mn–Mn pairs at 5.94 Å, none at 5.99 Å and none at 6.09 Å", "energy_meV_per_magnetic_atom": 2.2}, {"order": "spins opposed in all of the Mn–Mn pairs at 5.94 Å, none at 5.99 Å and none at 6.09 Å", "energy_meV_per_magnetic_atom": 4.3}, {"order": "spins opposed in half of the Mn–Mn pairs at 5.94 Å, none at 5.99 Å and all at 6.09 Å", "energy_meV_per_magnetic_atom": 4.7}]}, "ground_state": {"method": "r²SCAN+U", "program": "dft", "energy_above_hull_meV_per_atom": 31}, "notes_on_the_results": {"notes": ["By their coarse meshes of k-points, the list's energies can be several meV off.", "The crystal's relaxation began in space group R3c with 36 atoms in the primitive cell, and didn't keep that symmetry.", "This is the lowest state found from ten collinear starts. The list's distances and energies, per Mn, are from rougher runs with fewer k-points, on the structure relaxed from parallel spins. With the full k-points, and relaxed only where that promised a gain, the best other state of short period (spins opposed in all of the pairs at 5.94 Å, none at 5.99 Å and none at 6.09 Å) lies 4.3 meV per Mn higher. An order that turns over less often, as with two layers up and two down, or unevenly, as with one spin in four, lies closer to parallel spins, at +2.1 meV per Mn with the full k-points, but isn't counted as the best other state. The gap depends on the magnetic order: on the k-points of the final runs in r²SCAN+U, an order with opposed spins at +4.3 meV per Mn has a gap about 0.4 eV wider than the given order's. The list leaves out further states, from +5.4 up.", "The electrons with a U may settle in several states, and this is the lowest that a search found in this cell. The orbitals with a U have less symmetry than the starting structure, and the atoms were free to follow."]}}